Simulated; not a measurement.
{"formula": "Zn2MoO4(SeO3)", "space_group": "P2_1", "property": "the band gap in LAK, TASK, mTASK or HLE17, semilocal stand-ins for a hybrid", "method": {"name": "a meta-GGA made for gaps, starting from the crystal as relaxed in r²SCAN", "program": "VASP 6.6.1", "settings": {"functional": "mTASK"}, "run_in": "mTASK", "in_general": "Each meta-GGA is self-consistent on the ground state's structure and magnetic order, without spin–orbit coupling. Against measured gaps, our mean signed errors for s–p semiconductors and for insulators over 4.5 eV were: TASK +0.1 and −0.5 eV, mTASK +0.4 and +0.5, LAK −0.2 and −2.4, HLE17 −0.3 and −1.7, and r²SCAN −0.6 and −2.5. All were low for oxides with empty d shells, and TASK averaged −0.7 in oxides and fluorides. VASP gives the levels, and our own scripts find the band edges. Any check in GPAW calls Libxc through a wrapper of our own for LAK and HLE17, and makes some of its PAW files afresh."}, "values": {"band_gap_in_mTASK_in_eV": 4.68, "excess_of_the_least_direct_gap_over_the_band_gap_in_mTASK_in_eV": 0}, "structure": {"cell": {"a": 5.146, "b": 8.321, "c": 7.228, "beta": 98.66}, "sites": [["Zn", "2a", 0.0345, 0, 0.2726], ["Zn", "2a", 0.4394, 0.1767, 0.9853], ["Mo", "2a", 0.4272, 0.665, 0.4836], ["Se", "2a", 0.0391, 0.8783, 0.8854], ["O", "2a", 0.1664, 0.3426, 0.9512], ["O", "2a", 0.2043, 0.6993, 0.8799], ["O", "2a", 0.2206, 0.514, 0.5517], ["O", "2a", 0.2522, 0.846, 0.4498], ["O", "2a", 0.2594, 0.9773, 0.0489], ["O", "2a", 0.2946, 0.1869, 0.338], ["O", "2a", 0.478, 0.109, 0.7327]], "relaxed_in": "r²SCAN", "starting_structure": "a measured one from the Crystallography Open Database"}, "notes_on_the_results": {"notes": ["Band gap in mTASK, by VASP, on the structure that r²SCAN gave: 4.68 eV, direct, at Γ.", "Band gap in r²SCAN itself, by our DFT code in the ground state: 4.16 eV, direct, at Γ."]}, "run_times": {"this_calculation": ["VASP, mTASK ground state and band-edge search (22 atoms, 36 k-points): 13 min on 16 vCPUs (AMD EPYC)."]}}